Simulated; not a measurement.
{"property": "capture of carriers at a defect's level", "host": "4H-SiC", "formula": "SiC", "space_group": "P6_3mc", "defect": "Mg on a site of Si next to a vacancy of C", "symbol": "Mg_Si–v_C", "level": "(-1/-2)", "lies_on": "the hexagonal site of C and the quasi-cubic site of Si", "series": ["Capture at the levels of Mg_Si–v_C in 4H-SiC", "Capture at the (-1/-2) level of Mg_Si in 4H-SiC, alone and with a neighbouring defect", "Capture at the (-1/-2) level of v_C in 4H-SiC, alone and with a neighbouring defect"], "method": "Every value is calculated by DFT, and not measured, in our plane-wave PAW DFT code. Each is under its method's name: the screened hybrid HSE06; DD-r²SCAN, which is r²SCAN with a share of 1/ε∞ = 0.151 of unscreened exact exchange; the middle-range hybrid HISS; or plain r²SCAN, whose gap is too narrow. The cell has 160 sites, on r²SCAN's lattice, with a shifted 2×2×2 k-mesh and smooth cutoffs centred on 390 eV (HSE06, DD-r²SCAN, HISS and r²SCAN). Each charge's start came from a search of many sites, shapes and spins in r²SCAN and HSE06, on an earlier build. HSE06 relaxed those starts. To find two states that a downhill path joins, one charge's structure is then given the other charge and relaxed. Each method relaxed both states at those spins, and followed each along the line through the minima, with closed shells kept unpolarised. Lower electronic states were searched for at both minima's structures, and not at the other points. The points take a looser SCF tolerance than the default, which moved a test's energy by under 0.2 meV. Where the carrier leaves its orbital on the defect, the difference of the two curves is extended as a straight line. Levels have Kumagai and Oba's correction (Phys. Rev. B 89, 195205), and count from that method's own band edges. The ions beyond the cell are added, as a second vibration that a point charge displaces, to the relaxation energies, Huang–Rhys factors, light, barriers and cross-sections. Cross-sections follow Alkauskas, Yan and Van de Walle (Phys. Rev. B 90, 075202), on each method's anharmonic curves. All take HSE06's electron–phonon coupling with the bands within 26 meV of the edge, uncorrected for the cell's charge, and a point charge's Sommerfeld factor at HSE06's harmonic mean mass. That analysis is by our own code. There is no spin–orbit coupling, dispersion term, vibrational entropy or narrowing of the gap by vibrations.", "lab_check": {"result": "This kind missed most of the marks that were set before it was compared with measurements. Only its levels passed. The figures are HSE06's, mostly for Si, Ge and GaN, and no gate oxide or silicon nitride was checked.", "levels": "Passed in HSE06 and DD-r²SCAN, and missed in the other two. 55 of 57 were found, and missed by 0.13 eV on average (10% of the gap), and by up to 0.67. DD-r²SCAN's missed by 0.13, HISS's by 0.18 and r²SCAN's by 0.28. Differences within a host missed by 0.14 eV, which is 90% of their mean size, though those over 0.2 eV had the right sign in 93% of pairs. The only three in oxides (Ga₂O₃ and ZnO) were all about 0.4 eV too shallow (34 to 71% of their depth). HSE06's gaps of GaN and AlN are 8% too narrow, and the other hybrids' 5 to 16% too wide. Oxides' gaps may be further off.", "relaxation_energies": "Missed. 20 were too large by 0.17 eV on average (53% of the measured mean), as an offset and not a factor, and the other hybrids' were larger still. In GaN about 0.07 eV of that comes from how the measured ones are defined. Changes within a host were good to 28%, and those over 0.1 eV had the right sign in 96% of pairs. Ten phonon energies were 37% too low, largely as they leave out the ions beyond the cell.", "light": "Missed. All 16 energies were too low, by 0.45 eV on average (17%; DD-r²SCAN's missed by 12% and HISS's by 11%) and by up to 1.3 in ZnO, though changes over 0.2 eV within a host all had the right sign. Ten widths in GaN were within 11% on average, but their order was unreliable.", "cross_sections": "Missed badly. 30 of 44 got a value. The 16 that release under three times their relaxation energy were off by a median factor of 10, and by up to 10⁵. The other 14 were off by a median factor of about 6,000, and by up to 10¹⁰ or more, nearly all too low, as were all 7 at attractive centres.", "barriers": "Missed. The cross-sections' own had a value for only 11, which missed by 0.02 eV on average, or as much as their size. Of the 16 classical barriers on the curves, 8 were under 0.1 eV, and the rest were 0.12 to 2.3 eV. So a high barrier or a small cross-section here doesn't show that the real capture is slow."}, "known_error": "A random sample, of 69 levels of 25 defects, was repeated in HSE06 in a cell about twice as large, at one k-point. In gaps over 2 eV the levels moved by 0.3% of the gap on average, the relaxation energies by 1.5% of their mean and the barriers by 5% of theirs. In narrower gaps those were 1.3%, 7% and 27%, the last mostly in a few cases. Cross-sections typically moved under twofold, but at worst by over 10⁵ (in Ge). By the later, fuller set of those repeats, about one in nine distances between the minima, and one in seven Huang–Rhys factors, moved by 10% or more. Searching 26 crossings in all coordinates changed their barriers by about 20% of their mean, and lowered 5 by over 0.1 eV. In a small cell, VASP's HSE06 repeated 172 sums of the two relaxation energies to 0.3% of their mean in the wider gaps, and to 0.5% in the narrower. In one more it ended in another electronic state, and was 55% higher. A barrier that rests on an extended curve is rough. Searching 61 defects again, with three times the random moves, found a lower state at 7 of their 183 stable charges (4%).", "definitions": "Q is the mass-weighted distance along the straight line from the higher charge's minimum (x = 0) to the lower's (x = 1). A charge's relaxation energy is its energy at the other's structure above its own minimum. Its phonon energy is from the cell's curvature along Q about that minimum, and its Huang–Rhys factor counts the phonons in its relaxation. A barrier on the curves is the least classical energy at which the two states meet, with the carrier at its band's edge. Tunnelling or a crossing off the line can make a real activation energy far lower, and a repulsive centre's field adds to it. Marcus's is (released − λ)²/4λ, for the mean relaxation energy λ, where the two are within twofold. A capture is inverted if it releases more than the final charge's relaxation energy. Light's energies are vertical ones, between the level and that band's edge. They're given where they lie in the gap and both charges keep the carrier on the defect, and don't show that it glows. A width is at half height, for a Gaussian. It takes one vibration along the line for all those in the cell, and so is narrower than they would give wherever soft and stiff ones both take part. A cross-section is for direct capture by many phonons alone, into one final structure, and is the coefficient over √(3kT/m), with the density-of-states mass. It leaves out capture through excited or hydrogen-like states, other vibrations, Auger capture and light, so a real one can be far larger. The carrier is taken to be in its band, though many oxides trap holes by themselves. A host's atom between the sites, with an empty site beside it, has sometimes just swung aside by about 1 Å, with its bonds whole. A small v is a vacancy.", "notes_with_values_in_HSE06_unless_they_name_another_method": ["Some of these results are doubtful; see the notes after them."], "band_gap_eV": {"HSE06": 3.14, "DD-r²SCAN": 3.5, "HISS": 3.68, "r²SCAN": 2.61}, "level_above_valence_band_eV": {"HSE06": 2.83, "DD-r²SCAN": 3.06, "HISS": 3.25, "r²SCAN": 2.49}, "distance_between_the_minima_u½Å": {"HSE06": 1.27, "DD-r²SCAN": 1.29, "HISS": 1.3, "r²SCAN": 1.27}, "longest_move_of_an_atom_Å": {"HSE06": 0.13, "DD-r²SCAN": 0.14, "HISS": 0.13, "r²SCAN": 0.14}, "part_of_each_relaxation_energy_from_ions_beyond_the_cell_eV": 0.09, "states": [{"charge": -1, "net_spin_μB": 1, "structure_in_HSE06": "One Mg lies on a 4-fold site of Si, with 3 C at 2.09 to 2.12 Å. A 4-fold site of C is empty, 1.73 Å from the Mg.", "relaxation_energy_eV": {"HSE06": 0.46, "DD-r²SCAN": 0.48, "HISS": 0.51, "r²SCAN": 0.45}, "phonon_energy_meV": {"HSE06": 43, "DD-r²SCAN": 44, "HISS": 45, "r²SCAN": 42}, "Huang_Rhys_factor": {"HSE06": 9.4, "DD-r²SCAN": 9.8, "HISS": 10.0, "r²SCAN": 9.2}}, {"charge": -2, "net_spin_μB": 0, "structure_in_HSE06": "One Mg lies on a 4-fold site of Si, with 3 C at 2.10 to 2.16 Å. A 4-fold site of C is empty, 1.67 Å from the Mg.", "relaxation_energy_eV": {"HSE06": 0.4, "DD-r²SCAN": 0.41, "HISS": 0.44, "r²SCAN": 0.37}, "phonon_energy_meV": {"HSE06": 43, "DD-r²SCAN": 43, "HISS": 45, "r²SCAN": 41}, "Huang_Rhys_factor": {"HSE06": 7.9, "DD-r²SCAN": 8.2, "HISS": 8.6, "r²SCAN": 7.5}}], "electron_capture": {"reaction": "Mg_Si–v_C(-1) + e⁻ → Mg_Si–v_C(-2)", "centre": "repulsive", "energy_released_eV": {"HSE06": 0.31, "DD-r²SCAN": 0.45, "HISS": 0.43, "r²SCAN": 0.12}, "barrier_on_the_curves_eV": {"HSE06": 0.01, "DD-r²SCAN": 0.0, "HISS": 0.0, "r²SCAN": 0.05}, "Marcus's_barrier_eV": {"HSE06": 0.01, "DD-r²SCAN": 0.0, "HISS": 0.0, "r²SCAN": 0.05}, "absorbed_light_that_frees_the_carrier_eV": {"HSE06": 0.78, "DD-r²SCAN": 0.93, "HISS": 0.95, "r²SCAN": 0.57}, "direct_multiphonon_cross_section_at_300_K_cm²": {"HSE06": 2.6e-16, "DD-r²SCAN": 3.4e-16, "HISS": 3.3e-16, "r²SCAN": 4.6e-17}, "its_range_among_the_hybrids_in_decades": 0.1, "in_HSE06": {"coupling_eV_per_u½Å": 0.084, "coupling_taken_at": "Mg_Si–v_C(-2)", "Sommerfeld_factor_at_300_K": 0.014, "coefficient_at_300_K_cm³_per_s": 5.2e-09, "cross_section_cm²": {"150 K": 8.5e-17, "450 K": 4e-16}, "its_activation_energy_near_300_K_eV": 0.03}}, "hole_capture": {"reaction": "Mg_Si–v_C(-2) + h⁺ → Mg_Si–v_C(-1)", "centre": "attractive", "energy_released_eV": {"HSE06": 2.83, "DD-r²SCAN": 3.06, "HISS": 3.25, "r²SCAN": 2.49}, "barrier_rests_on_an_extended_curve_in": "HSE06, DD-r²SCAN, HISS and r²SCAN", "barrier_on_the_curves_eV": {"HSE06": "over 2.5", "DD-r²SCAN": "over 2.5", "HISS": "over 2.5", "r²SCAN": "over 2.5"}, "Marcus's_barrier_eV": {"HSE06": "over 2.5", "DD-r²SCAN": "over 2.5", "HISS": "over 2.5", "r²SCAN": "over 2.5"}, "emitted_light_eV": {"HSE06": 2.36, "DD-r²SCAN": 2.57, "HISS": 2.73, "r²SCAN": 2.04}, "its_width_at_0_K_eV": {"HSE06": 0.4, "DD-r²SCAN": 0.41, "HISS": 0.42, "r²SCAN": 0.39}, "absorbed_light_that_frees_the_carrier_eV": {"DD-r²SCAN": 3.47}, "doubts_on_the_cross_section": "In HSE06 the capture releases over three times its relaxation energy, where one vibration gives far too little, and other routes usually take over. An attractive centre often captures much faster through its hydrogen-like states.", "direct_multiphonon_cross_section_at_300_K_cm²": {"HSE06": "under 1e-24", "DD-r²SCAN": "under 1e-24", "HISS": "under 1e-24", "r²SCAN": "under 1e-24"}, "in_HSE06": {"coupling_eV_per_u½Å": 0.0042, "coupling_taken_at": "Mg_Si–v_C(-1)", "Sommerfeld_factor_at_300_K": 27.0}}, "agreement_between_methods": {"the_level_lies": {"in the gap's upper half": "HSE06, DD-r²SCAN, HISS and r²SCAN"}, "the_lower_barrier_on_the_curves_is": {"the electron's": "HSE06, DD-r²SCAN, HISS and r²SCAN"}, "the_electron's_capture_is": {"not inverted": "HSE06, HISS and r²SCAN", "inverted": "DD-r²SCAN"}, "the_hole's_capture_is": {"inverted": "HSE06, DD-r²SCAN, HISS and r²SCAN"}, "range_of_λ_among_the_hybrids_as_percent_of_its_mean": 11}, "atoms_in_HSE06": {"orbital_that_takes_the_carrier": "By Löwdin's projections at x = 0.5 and one k-point, which can make like atoms differ, it has 44% on Si3 (mostly p), 10% on Si2 (mostly p) and 8% on Si1 (mostly p), and 7% on the half of the atoms that is furthest from the defect.", "bonds_and_near_distances_that_change_most_Å_from_-1_to_-2": ["Si2–Si1 2.962 → 2.713", "Si3–Mg1 2.998 → 2.850", "Si1–Si3 3.200 → 3.104", "C4–Si1 1.918 → 1.990", "C5–Si2 1.917 → 1.985", "C7–Si3 1.883 → 1.926", "C3–Mg1 2.122 → 2.162", "C8–Si3 1.882 → 1.918", "Si4–C6 1.877 → 1.846"], "shortest_distances_between_a_vacancy's_neighbours_Å": ["Si–Si 2.96 → 2.71 (3.08 in the perfect crystal)", "Si–Mg 3.00 → 2.85 (3.08 in the perfect crystal)", "Si–Mg 2.97 → 2.88 (3.08 in the perfect crystal)", "Si–Mg 2.98 → 2.91 (3.08 in the perfect crystal)", "Si–Si 3.20 → 3.10 (3.08 in the perfect crystal)", "Si–Si 3.21 → 3.15 (3.08 in the perfect crystal)"], "columns": "atom | place at x = 0, in Å from the defect's middle | move to x = 1, in Å | moments at x = 0 and 1, in μB | Bader charges likewise", "nearest_atoms": ["Mg1 | -0.71 -0.41 0.27 | 0.03 0.02 -0.06 | 0.04 0.00 | 1.62 1.63", "Si1 | 0.78 2.16 0.41 | 0.07 -0.11 0.02 | 0.09 0.00 | 2.10 2.00", "Si2 | 2.26 -0.41 0.42 | -0.04 0.11 0.04 | 0.10 0.00 | 2.09 1.98", "Si3 | 0.68 0.40 -2.26 | -0.03 0.00 0.07 | 0.32 0.00 | 1.99 1.61", "C1 | -0.82 -2.40 -0.34 | -0.01 0.00 -0.01 | 0.00 0.00 | -2.88 -2.88", "C2 | -2.49 0.49 -0.35 | -0.01 -0.01 -0.01 | 0.00 0.00 | -2.88 -2.88", "C3 | -0.80 -0.46 2.39 | 0.01 0.00 -0.02 | 0.01 0.00 | -2.88 -2.87", "C4 | -0.80 3.02 -0.27 | 0.03 -0.04 0.01 | 0.00 0.00 | -2.80 -2.77", "C5 | 2.22 -2.20 -0.26 | -0.02 0.05 0.01 | 0.00 0.00 | -2.80 -2.77", "C6 | -0.87 -0.50 -2.82 | -0.02 -0.01 -0.04 | 0.05 0.00 | -2.86 -2.88", "C7 | 2.26 -0.48 -2.81 | -0.01 0.01 -0.02 | 0.03 0.00 | -2.86 -2.87", "C8 | 0.71 2.20 -2.81 | 0.00 0.00 -0.03 | 0.03 0.00 | -2.86 -2.88", "Si4 | -0.84 -0.48 -4.70 | 0.00 0.00 -0.01 | 0.02 0.00 | 2.86 2.87"]}, "curves_in_HSE06": {"columns": "x | Q in u½Å | the cell's energy in eV above its own minimum, of Mg_Si–v_C(-1) | of Mg_Si–v_C(-2). Brackets mark a point that the curve leaves out, as one charge's electrons are changing their state there or before it, and a dash one that wasn't obtained.", "points": ["-2.94 | -3.73 | 2.658 | –", "-2.12 | -2.69 | 1.383 | (2.260)", "-1.33 | -1.69 | 0.579 | (1.370)", "-0.62 | -0.79 | 0.133 | 0.736", "0.00 | 0.00 | 0.000 | 0.308", "0.25 | 0.32 | 0.023 | 0.180", "0.50 | 0.63 | 0.091 | 0.083", "0.75 | 0.95 | 0.208 | 0.022", "1.00 | 1.27 | 0.373 | 0.000", "1.64 | 2.08 | 1.036 | 0.162", "2.22 | 2.81 | 1.937 | 0.631", "2.76 | 3.50 | 3.077 | 1.434", "3.29 | 4.17 | (4.485) | 2.643"]}, "host_crystal": {"primitive_cell_Å": ["3.0779 0.0000 0.0000", "-1.5390 2.6655 0.0000", "0.0000 0.0000 10.0772"], "supercell_matrix": [[0, 4, 0], [2, -1, -1], [-5, -2, 0]], "nearest_image_Å": 12.3, "means_over_directions_in_r²SCAN": {"optical_permittivity": 6.64, "static_permittivity": 10.0, "mean_longitudinal_optical_phonon_meV": 121}, "masses_of_one_band_and_valley_in_HSE06": {"electron": {"density_of_states": 0.35, "harmonic_mean": 0.34}, "hole": {"density_of_states": 1.6, "harmonic_mean": 0.68}}}, "notes_on_the_results": {"notes_with_values_in_HSE06_unless_they_name_another_method": ["This Mg_Si–v_C(-1) lies 0.03 eV above the lowest that was found at that charge. The level between the two charges' lowest states is at 2.85 eV from the valence band's edge."]}, "run_times": ["HSE06 relaxation and search for lower electronic states in our DFT code, 3 runs (159 atoms): 22 to 24 s each on one H100.", "HSE06 in our DFT code: both charges' relaxations, the points of both curves, and the searches for lower electronic states (159 atoms): 192 s on one H100.", "HSE06 relaxation of the perfect supercell, and band edges in the primitive cell, in our DFT code (160 atoms): 12 s on one H200.", "HSE06 electron–phonon couplings with the band edges in our DFT code (159 atoms): 110 s on one H100.", "DD-r²SCAN in our DFT code: both charges' relaxations, the points of both curves, and the searches for lower electronic states (159 atoms): 222 s on one H100.", "DD-r²SCAN relaxation of the perfect supercell, and band edges in the primitive cell, in our DFT code (160 atoms): 15 s on one H100.", "HISS in our DFT code: both charges' relaxations, the points of both curves, and the searches for lower electronic states (159 atoms): 284 s on one H100.", "HISS relaxation of the perfect supercell, and band edges in the primitive cell, in our DFT code (160 atoms): 33 s on one H200.", "r²SCAN in our DFT code: both charges' relaxations, the points of both curves, and the searches for lower electronic states (159 atoms): 702 s on 32 vCPUs (Intel Xeon).", "r²SCAN relaxation of the perfect supercell, and band edges in the primitive cell, in our DFT code (160 atoms): 17 s on 32 vCPUs (AMD EPYC)."]}